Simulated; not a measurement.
{"formula": "Pd9Pt2Bi", "space_group": "P4/mmm", "property": "relaxed structure and formation energy", "method": {"name": "r²SCAN", "program": "our DFT code", "known_error": "On alloys and other crystals with few anions or none in our tests, it missed measured formation enthalpies by 0.05 eV per atom and volumes by 1.5% on average. Its competing phases and elements may have used any of our builds. Put on one zero, their energies agreed within 0.13 meV per atom in nine of ten, but about one magnetic run in fifty ended in another state."}, "notes": ["A learned potential took the relaxation's first steps, and DFT finished it. No distortion of lower symmetry was looked for, except any that an order of spins or orbitals brings, so the crystal may be unstable against one.", "The values with spin–orbit coupling rest on a further run, with no atom moved and the spins started along c. All the others leave it out. In our tests on six compounds, our DFT code and VASP differed by 0.01 eV per atom on average in the coupling's effect on the formation energy.", "The hull is built from a list of measured and predicted phases of these elements, in the same method. Most of those were relaxed by a learned potential and then loosely by DFT, which in a few left the potential's cell as it was.", "In our tests the cohesive energies of 22 transition metals missed by 0.4 eV per atom on average, and a compound carries its elements' errors in proportion.", "Without spin–orbit coupling, which lowers free atoms of Tl, Pb, Bi and Po, the cohesive energy is too high.", "The states at the Fermi level are averaged over about 0.1 eV.", "A label such as Pd1 counts that element's sites, in the structure's order.", "The formation energy is relative to fcc Pd (ferromagnetic in r²SCAN, unlike the real metal; the moments lower that metal by about 10 meV per Pd atom), fcc Pt and rhombohedral Bi.", "Our list of phases has no other structure of this formula, so none was compared.", "The magnetic orders were compared without spin–orbit coupling, which is strong on Pt, and can change which is lowest."], "caution": "Some of these results are doubtful; see the notes after them.", "structure": {"cell": {"a": 4.006, "c": 11.743}, "sites": [["Pd", "1a", 0, 0, 0], ["Pd", "2e", 0, 0.5, 0.5], ["Pd", "2g", 0, 0, 0.3375], ["Pd", "4i", 0, 0.5, 0.1756], ["Pt", "2h", 0.5, 0.5, 0.3419], ["Bi", "1c", 0.5, 0.5, 0]], "relaxed_in": "r²SCAN", "before_relaxation": {"source": "a calculated one from the Alexandria database", "space_group": "P4/mmm", "cell": {"a": 4.021, "c": 11.983}, "sites": [["Pd", "1a", 0, 0, 0], ["Pd", "2e", 0, 0.5, 0.5], ["Pd", "2g", 0, 0, 0.3362], ["Pd", "4i", 0, 0.5, 0.1758], ["Pt", "2h", 0.5, 0.5, 0.343], ["Bi", "1c", 0.5, 0.5, 0]]}}, "values": {"formation_energy_eV_per_atom": -0.089, "energy_above_hull_meV_per_atom": 26, "cohesive_energy_eV_per_atom": 4.3, "band_gap_eV": 0.0, "states_at_fermi_level_per_eV_per_atom": 1.0, "unenhanced_sommerfeld_coefficient_mJ_per_K2_per_mol_of_atoms": 2.37, "density_g_per_cm3": 13.72, "volume_Å3_per_atom": 15.71, "magnetic_order": "ferromagnetic", "kind_of_order_is_decided_in_this_method": false, "net_moment_μB_per_formula_unit": 2.44, "formation_energy_with_spin_orbit_eV_per_atom": -0.073, "band_gap_with_spin_orbit_eV": 0.0, "states_at_fermi_level_with_spin_orbit_per_eV_per_atom": 1.24, "dimensions_of_bonding": 3, "is_polar": false, "nearest_neighbours_Å": {"Pd–Pt": 2.73, "Pd–Pd": 2.76, "Pd–Bi": 2.83}, "neighbours": {"Pd1": "4 Bi at 2.83 Å and 8 Pd at 2.87 Å [cuboctahedron]", "Pd2": "4 Pt at 2.73 Å and 8 Pd (4 at 2.77 and 4 at 2.83 Å) [cuboctahedron]", "Pd3": "8 Pd (4 at 2.76 and 4 at 2.77 Å) and 4 Pt at 2.83 Å [cuboctahedron]", "Pd4": "8 Pd (2 at 2.76, 4 at 2.83 and 2 at 2.87 Å), 2 Pt at 2.80 Å and 2 Bi at 2.87 Å [cuboctahedron]", "Pt": "12 Pd (4 at 2.73, 4 at 2.80 and 4 at 2.83 Å) [cuboctahedron]", "Bi": "12 Pd (4 at 2.83 and 8 at 2.87 Å) [cuboctahedron]"}, "shortest_distances_of_other_pairs_Å": {"Pt–Pt": 3.71}, "lowest_mixture_of_other_formulas": [{"formula": "Pd13Bi2", "space_group": "P-1", "share_of_atoms": 0.625, "formation_energy_eV_per_atom": -0.161, "structure_is_from": "our own calculations"}, {"formula": "PdPt", "space_group": "R-3m", "share_of_atoms": 0.208, "formation_energy_eV_per_atom": -0.04, "structure_is_from": "the Materials Project"}, {"formula": "Pd5Pt3", "space_group": "R-3m", "share_of_atoms": 0.167, "formation_energy_eV_per_atom": -0.035, "structure_is_from": "Alexandria"}], "energy_above_that_mixture_meV_per_atom": 26}, "notes_on_the_results": {"notes": ["Another state ties with parallel spins, which are shown by convention.", "The magnetic order is undecided, since the lowest states are too close to rank with confidence. DFT often gives a metal weak moments that the real one lacks, so this one's may not be real.", "Spin–orbit coupling's change in the states at the Fermi level is so large that it may come from a sharp peak in the density of states, and is then unreliable.", "Spin–orbit coupling takes its largest spin moment from 0.38 to 0.14 μB."]}, "run_times": {"relaxation_and_ground_state": ["The learned potential PET-MAD, first guess at the structure, which DFT may not use (12 atoms): 14 s on 4 vCPUs (Intel Xeon).", "Our DFT code, r²SCAN single point, 15 runs (12 atoms): from 17 s (243 k-points, light settings) to 79 s (243 k-points, spin-polarised, light settings) on 4 vCPUs, summing to 12 min.", "Our DFT code, r²SCAN single point, 12 runs (spin-polarised): from 10 s to 39 s (both of those: 12 atoms, 243 k-points, light settings) on 16 vCPUs, summing to 4.2 min.", "Our DFT code, r²SCAN relaxation, 2 runs (spin-polarised): 24 s (12 atoms, 196 k-points, 4 steps) and 76 s (24 atoms, 288 k-points, 5 steps) on 16 vCPUs.", "Our DFT code, r²SCAN single point, 13 runs (spin-polarised, light settings): from 53 s (12 atoms, 243 k-points) to 2.4 min (24 atoms, 100 k-points) on 16 vCPUs, summing to 19 min.", "Our DFT code, r²SCAN single point with band energies (12 atoms, 576 k-points, bands at 115 k-points, spin-polarised): 26 s on 16 vCPUs (AMD EPYC).", "Our DFT code, r²SCAN single point with density of states (12 atoms, 147 k-points, 1,176-point k-mesh for the density of states, spin-polarised): 16 s on 16 vCPUs (AMD EPYC).", "Our DFT code, r²SCAN+SOC single point with density of states (12 atoms, 147 k-points, 1,176-point k-mesh for the density of states): 49 s on 16 vCPUs (AMD EPYC).", "Together these used 7.8 vCPU-hours."]}}